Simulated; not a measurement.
{"formula": "Hg3AsS4Cl", "space_group": "P6_3mc", "property": "relaxed structure and ground state", "method": {"name": "PBE+D3", "program": "dft", "in_general": "The crystal is relaxed with density functional theory in a plane-wave PAW code, using PBE+D3, with spin. That is PBE, a GGA functional, with the D3(BJ) correction for dispersion forces. DFT starts from a learned potential's guess (PET-MAD or PET-OMat) where that lies near the starting structure, and from the starting structure too where the guess goes far. A few collinear magnetic orders are tried wherever a moment survives, and the relaxation keeps the starting symmetry unless such an order lowers it. All this is at 0 K, for perfectly ordered crystals, without zero-point energy, spin–orbit coupling or a Hubbard U."}, "values": {"volume_Å3_per_atom": 24.05, "density_g_per_cm3": 6.45, "formation_energy_eV_per_atom": -0.276, "band_gap_eV": 1.36, "least_direct_gap_eV": 1.8, "magnetic_order": "none"}, "structure": {"cell": {"a": 7.518, "c": 8.844}, "sites": [["Hg", "6c", 0.4965, 0.5035, 0], ["As", "2a", 0, 0, 0.0231], ["S", "2b", "1/3", "2/3", 0.1433], ["S", "6c", 0.148, 0.852, 0.3811], ["Cl", "2b", "1/3", "2/3", 0.7175]], "relaxed_in": "PBE+D3", "starting_structure": "a measured one from the Crystallography Open Database", "before_relaxation": {"space_group": "P6_3mc", "cell": {"a": 7.431, "c": 9.003}, "sites": [["Hg", "6c", 0.4959, 0.5041, 0], ["As", "2a", 0, 0, 0.0227], ["S", "2b", "1/3", "2/3", 0.1387], ["S", "6c", 0.1486, 0.8514, 0.3859], ["Cl", "2b", "1/3", "2/3", 0.7193]]}}, "measured": ["Measured at an unlisted temperature: a = 7.431 Å and c = 9.003 Å (Inorganic Chemistry, 2000; COD 4321633). The relaxed volume is 0.6% larger. In the measured cell, the relaxed fractional coordinates put every atom within 0.06 Å of its measured place."], "notes_on_the_results": {"notes": ["Relaxed Hg₃AsS₄Cl: space group P6_3mc, 18 atoms in the primitive cell, 24.05 Å³ per atom, 6.45 g/cm³", "Neighbours: Hg has 3 S (1 at 2.47 and 2 at 2.55 Å) and 2 Cl at 2.93 and 3.28 Å. As has 3 S at 2.30 Å [AsS₃ trigonal pyramid]. S1 has 3 Hg at 2.47 Å. S2 has 1 As at 2.30 Å and 2 Hg at 2.55 Å. Cl has 6 Hg (3 at 2.93 and 3 at 3.28 Å). The shortest Hg–Hg distance is 3.68 Å.", "Formation energy: −0.276 eV per atom, from bcc Hg (space group Im-3m; PBE+D3 puts this form 10 meV per atom lower than α-Hg), grey As (space group R-3m), orthorhombic S₈ (space group Fddd) and Cl₂ molecules.", "Magnetism: no moments survive from a start with parallel spins.", "Band gap (PBE+D3): 1.36 eV, indirect, from K to a point near k = (0, 0, 0.3). The least direct gap is 1.80 eV, at a point near k = (0, 0, 0.3). Here k is in the reciprocal axes of the conventional cell."]}, "run_times": {"this_calculation": ["The learned potential PET-MAD, first guess at the structure, which DFT may not use (18 atoms): 10 s on 4 vCPUs (AMD EPYC).", "PBE+D3 single point (18 atoms, 3×3×3 k-mesh, spin-polarised): 19 s on 4 vCPUs (AMD EPYC).", "PBE+D3 relaxation (18 atoms, 3×3×3 k-mesh, 7 steps): 18 s on 4 vCPUs (AMD EPYC).", "PBE+D3 relaxation (18 atoms, 5×5×5 k-mesh, 2 steps): 22 s on 16 vCPUs (Intel Xeon).", "PBE+D3 single point with band energies, 2 runs (18 atoms, 3×3×3 k-mesh): 13 s (bands at 17 k-points) and 19 s (bands at 34 k-points) on 4 vCPUs (AMD EPYC).", "s-dftd3, D3 dispersion energies at several volumes (18 atoms): 1 s on 4 vCPUs (AMD EPYC).", "Together these used 11 vCPU-minutes."]}}